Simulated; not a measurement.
{"formula": "CrSbSe", "space_group": "P2_13", "property": "lattice thermal conductivity", "of": {"temperature_K": 300}, "method": {"name": "the phonons' Boltzmann equation with three-phonon, four-phonon and isotope scattering but none by spins, and wave-like tunnelling between branches, on forces from r²SCAN", "program": "The DFT code, phono3py 4.13 and FourPhonon 1.3, with our own scripts for the force constants", "known_error": "In our test of r²SCAN near 300 K on 44 crystals that are bonded in three dimensions, it lay typically 13% above single crystals' measured values and 50% above polycrystals', and one in ten was off by a factor of 2. None of those was a metal or a magnet, or held hydrogen."}, "notes": ["The conductivity is a mean over directions, for the perfect lattice as it is at 0 K, whether or not that survives to this temperature.", "The force constants were fitted to the forces in 90 randomly displaced supercells, with Born charges found by perturbation theory with PBEsol+U, on the crystal as relaxed in that, with a U of 2.8 eV on Cr.", "The forces are those of the ferromagnetic state that was calculated, at 0 K. Heat that the spins carry is left out, and so is their scattering of phonons. That scattering would lower the lattice's part, above all where the spins are disordered. In our test at 300 K, MnF₂, MnO and MnTe, and NiO and Fe₂O₃ with a U, came out at 0.7 to 1.4 times their measured conductivities, but Cr₂O₃ at 3.4 times.", "The strongest bonds set the cubic forces' share, which says little of a loosely held atom.", "The carriers' medians are weighted by the heat that each mode carries, and that of the free path needn't be the product of the other two. These medians follow whichever modes still carry the heat, so more scattering can raise them.", "Branches are counted from the lowest at each wavevector.", "The phonons' mesh has 729 wavevectors, and a listed mode's share of the heat is that of all its equivalent wavevectors together. The modes nearest Γ also stand for the longer waves that the mesh misses, so their shares, and those of the lowest frequencies, depend on the mesh.", "Tunnelling between branches is in the conductivity, and is left out of the shares of the heat and of the medians.", "The grains' walls are taken to scatter every phonon.", "The crystal is taken as perfectly ordered, and any mixing of its elements on one kind of site, as in a solid solution, would usually lower the conductivity, and greatly if their masses differ widely.", "The heat capacity and the diffusivity too are the vibrations' alone.", "Wavevectors q are in the reciprocal axes of the conventional cell.", "The values leave out spin–orbit coupling.", "The remaining notes are on the crystal's structure and ground state.", "r²SCAN can choose the wrong magnetic order, or give one to a crystal that really has none."], "caution": "The crystal's structure or ground state is in some doubt; see the notes after the results.", "values": {"conductivity_W_per_m_K": 13, "isotopically_pure_conductivity_W_per_m_K": 14, "conductivity_in_100_nm_grains_W_per_m_K": 6.0, "frequency_below_which_heat_is_carried_in_100_nm_grains_cm-1": {"50%": 65, "90%": 101}, "percent_of_heat_by_the_lowest_three_branches_in_100_nm_grains": 74, "lattice_thermal_diffusivity_mm2_per_s": 7.5, "isochoric_heat_capacity_MJ_per_m3_K": 1.79, "heat_carriers": {"median_free_path_nm": 130, "median_speed_km_per_s": 2.4, "median_lifetime_ps": 46, "percent_of_heat_capacity_that_carries_half_the_heat": 1.5}, "frequency_below_which_heat_is_carried_cm-1": {"50%": 56, "90%": 84}, "percent_of_heat_by_frequency_cm-1": {"0 to 20": 3, "20 to 40": 27, "40 to 60": 28, "60 to 80": 29, "80 to 100": 7, "100 to 120": 3, "over 120": 2}, "percent_of_heat_by_branch": {"1": 33, "2": 27, "3": 25, "4": 5, "5": 2, "6": 1, "7 to 36": 7}, "modes_that_carry_the_most_heat": [{"branch": 3, "at": "q = (1/9, 1/9, 0)", "equivalent_wavevectors": 12, "frequency_cm-1": 37, "speed_km_per_s": 4.4, "lifetime_ps": 73, "percent_of_heat": 4.3}, {"branch": 3, "at": "q = (1/9, 0, 0)", "equivalent_wavevectors": 6, "frequency_cm-1": 28, "speed_km_per_s": 4.7, "lifetime_ps": 100, "percent_of_heat": 4.1}, {"branch": 1, "at": "q = (1/9, 1/9, 0)", "equivalent_wavevectors": 12, "frequency_cm-1": 21, "speed_km_per_s": 2.6, "lifetime_ps": 160, "percent_of_heat": 3.3}, {"branch": 3, "at": "q = (2/9, 1/9, 1/9)", "equivalent_wavevectors": 24, "frequency_cm-1": 62, "speed_km_per_s": 3.8, "lifetime_ps": 46, "percent_of_heat": 3.0}, {"branch": 2, "at": "q = (1/9, 1/9, 0)", "equivalent_wavevectors": 12, "frequency_cm-1": 25, "speed_km_per_s": 2.9, "lifetime_ps": 100, "percent_of_heat": 2.8}, {"branch": 3, "at": "q = (1/9, 1/9, 1/9)", "equivalent_wavevectors": 8, "frequency_cm-1": 45, "speed_km_per_s": 4.2, "lifetime_ps": 77, "percent_of_heat": 2.5}, {"branch": 2, "at": "q = (1/9, 0, 0)", "equivalent_wavevectors": 6, "frequency_cm-1": 15, "speed_km_per_s": 2.6, "lifetime_ps": 140, "percent_of_heat": 1.7}, {"branch": 3, "at": "q = (2/9, 0, 1/9)", "equivalent_wavevectors": 12, "frequency_cm-1": 58, "speed_km_per_s": 4.0, "lifetime_ps": 44, "percent_of_heat": 1.6}], "heat_capacity_weighted_anharmonic_linewidth_percent_of_frequency": 0.51, "cubic_forces_at_classical_thermal_displacements_percent_of_harmonic": 17, "four_phonon_percent_of_heat_carrying_phonons_scattering": 4, "tunnelling_percent_of_conductivity": 1}, "structure": {"cell": {"a": 6.403}, "sites": [["Cr", "4a", 0.2627, 0.2627, 0.2627], ["Sb", "4a", 0.6282, 0.6282, 0.6282], ["Se", "4a", 0.866, 0.866, 0.866]], "relaxed_in": "r²SCAN", "starting_structure": "a calculated one from the Alexandria database"}, "ground_state": {"method": "r²SCAN", "program": "dft", "energy_above_hull_meV_per_atom": 95, "magnetic_order": "ferromagnetic"}, "notes_on_the_results": {"notes": ["The conductivity would be 4% higher without four-phonon scattering, and 1% lower in the relaxation-time approximation.", "Our own correction for the longest sound waves, which phono3py's mesh samples poorly, gives 9% of the conductivity.", "By the fitted force constants, the lowest optical mode at Γ is 84 cm⁻¹, with 58% of its kinetic energy on Sb, 27% on Se and 15% on Cr; and the lowest mode of the waves that double the cell, at X, is 60 cm⁻¹, moving the atoms mostly across the wavevector, with 54% of its kinetic energy on Sb, 29% on Se and 17% on Cr. A mode can be low because its atoms are heavy, so these shares needn't show which atom is held most loosely.", "A separate calculation of its harmonic spectrum, by frozen waves, found no imaginary mode at its own wavevectors.", "The remaining notes are on the crystal's structure and ground state.", "Without a U, the gap in r²SCAN of a compound with moments on an open d shell can be several times too narrow."]}, "run_times": {"this_property": ["Drawing of randomly displaced supercells: 1 s on 4 vCPUs (Intel Xeon).", "r²SCAN single point, 94 runs (spin-polarised): from 13 s (36 atoms, 2×2×2 k-mesh) to 82 s (60 atoms, 12 k-points) on 16 vCPUs (AMD EPYC), summing to 52 min.", "PBEsol+U single point, 14 runs (12 atoms, spin-polarised): from 7 s (3×3×3 k-mesh, light settings) to 25 s (250 k-points) on 4 vCPUs (AMD EPYC), summing to 3.6 min.", "PBEsol+U search for the lowest filling of the orbitals, 2 runs (12 atoms, 3×3×3 k-mesh, spin-polarised, light settings): 9 to 30 s each on 4 vCPUs (AMD EPYC).", "PBEsol+U relaxation (12 atoms, 5×5×5 k-mesh, spin-polarised, 5 steps): 11 s on 16 vCPUs (AMD EPYC).", "PBEsol+U single point with band energies, 3 runs (12 atoms, 250 k-points, spin-polarised): from 33 s (bands at 20 k-points) to 45 s (bands at 29 k-points) on 4 vCPUs (AMD EPYC), summing to 2.0 min.", "PBEsol+U DFPT permittivity and Born charges with their ground state (12 atoms, 250 k-points, further k-points of its own for the field's response, spin-polarised): 55 s on 16 vCPUs (AMD EPYC).", "phono3py and FourPhonon, phonon Boltzmann transport with three-phonon scattering and randomly sampled four-phonon processes, after a fit of force constants to given forces (12 atoms, 729 three-phonon q-points): 96 s on 16 vCPUs (Intel Xeon).", "Together these used 15 vCPU-hours."]}}